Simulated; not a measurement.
{"capacitor": "A film of wurtzite AlN (0001), 8 cation planes thick, at the polar bulk's lattice, between Ti-ended TiN(111) electrodes", "model": "It's a periodic stack at 0 K, which starts as one domain with abrupt, coherent interfaces, though the search may move their outermost anions. One slab of the electrode joins the film's top to the next image's bottom, which shorts the capacitor. The cell's area is 8.3 Å², each plane has 1 of the film's cations, and the electrodes are strained onto it. Unless a change is named, the film starts stoichiometric, in whole bilayers. Polarisation is counted from the flat, layered form's, so it points to the metal-polar face.", "method": "Plane-wave PAW DFT in VASP 6.6.1 at 520 eV, with 16 irreducible k-points, Gaussian smearing of 0.15 eV and no spin. For each face the learned potential PET-MAD proposed structures, from a basin-hopping search of the registry and the outermost atoms' places, at one orientation of the electrode. Where it found several low ones, they were ranked by three DFT steps each, in a film of 6 cation planes whose middle was held as in the bulk. The whole stack's atoms and its third cell vector were then relaxed in r²SCAN+rVV10, with PET-MAD proposing the steps. Every other method is a single point on that structure. A barrier is the distance from the Fermi level to the film's band edge, extrapolated to its outermost cations along the straight line of the electrostatic potential at its middle's atoms, whose slope is the field. In a polar (001) fluorite that line is fitted with a tail from each face, which falls to 31% a plane, so its field is the one that the middle would have without the faces' distortions. r²SCAN+rVV10's edges are those of a crystal that repeats the film's middle, on a Γ-centred mesh and without spin–orbit coupling. Each other method's edges are those, moved by its difference from r²SCAN+rVV10 in the bulk. r²SCAN+rVV10, PBEsol, LDA and RPBE, whose gaps are too small, are each self-consistent in the whole stack, as is TASK, whose gap is wider. The values with HSE06's edges keep r²SCAN+rVV10's potential and Fermi level in the stack. The polarisation is the Berry phase of the crystal that repeats the middle, and the displacement field adds the electrons' response to the film's field, by PBEsol's optical permittivity. A layer's offset is null where it lacks a fifth or more of the bulk's anions. A contact is a pair within 1.2 times the sum of its covalent radii, and isn't a bond where anions lie between two metals.", "known_errors": "These ideal interfaces miss our marks against measured ones, which are rough, oxidised and full of defects. Our 52 barriers with HSE06's edges are a mean of 0.6 eV (28%) off, counting three that we couldn't calculate as wholly wrong, and their changes between electrodes 0.47 eV (94%), with 71% of signs right. In GaN the Fermi level always came out too near the valence band, by up to 1.2 eV. In our own tests, HSE06 in the whole stack differed from its edges alone by a mean of 0.15 eV, and by up to 0.7 (25%). An electrode twice as thick moved two stacks' barriers by up to 0.07 eV (3%), and Quantum ESPRESSO matched VASP's PBEsol barriers to a mean of 0.01 eV (under 1%). The barriers' changes on switching also miss our mark. Eight are a mean of 0.7 eV (130%) from measured ones, which is worse than guessing no change. SrRuO₃'s screening length on BaTiO₃ is 2.1 and 3.4 times two measured ones. An electrode twice as thick moved two stacks' changes by 0.05 eV (14 and 10%). Faces of nearly the same energy can have very different barriers, and the search can miss a lower one. Between HfO₂, Hf₀.₅Zr₀.₅O₂ and ZrO₂ on one electrode, beyond the usual shift between those films, 30% of the barriers differed by over 0.25 eV (14% of their mean), and the worst by 2.5 eV, which can reverse the change on switching. So such a difference may come from the face that was found, and not from the film or electrode.", "numerical_checks": "The relaxation took 5 DFT points, and left a largest force of 0.020 eV/Å. A single point with spin ended with moments of up to 0.33 µB, on Ti, and an energy 0.017 eV a cell lower. A finer k-mesh moves PBEsol's barriers by up to 0.004 eV (0.1% of its gap), and the voltage across the film from 0.276 to 0.284 V (by 3%). Spin moves r²SCAN+rVV10's barriers by up to 0.186 eV (3.8% of its gap), and the voltage across the film from 0.371 to 0.208 V (by 44%).", "the_film's_bulk": {"lattice": "stress-free", "atoms_in_its_cell": 4, "that_cell's_r²SCAN+rVV10_edges_A": [3.101, 3.101, 4.968], "angles_deg": [90.0, 90.0, 120.0], "gaps_eV": {"r²SCAN+rVV10": 4.93, "PBEsol": 4.22, "LDA": 4.32, "RPBE": 4.34, "TASK": 6.01, "HSE06": 5.67}, "the_polar_phase's_r²SCAN+rVV10_polarisation_across_the_film_uC_per_cm2": 135.2, "its_PBEsol_optical_permittivity": 4.7}, "the_electrodes": {"crystal": "rock-salt TiN", "face": "Ti-ended TiN(111)", "r²SCAN+rVV10_bulk_a_b_c_A": [4.222, 4.222, 4.222], "principal_strains_to_fit_the_film_percent": [3.9, 3.9], "atomic_planes": 7, "atoms_in_its_first_plane": {"Ti": 1}}, "on_switching": {"about": "The downward state is the upward one inverted. Each polarity has its own lowest interfaces, so these include any change in their bonding or registry, which a real electrode may not follow. The effective screening length is ε₀ times the barrier's change over the displacement field's, and is negative where that bonding outweighs the imperfect screening.", "either_electrode": {"electron_barrier_with_the_polarisation_pointing_away_less_towards_it_eV": {"r²SCAN+rVV10": -0.37, "PBEsol": -0.28, "LDA": -0.26, "RPBE": -0.32, "TASK": -0.53, "the_methods_agree_in_sign": "yes", "PBEsol_on_a_finer_k-mesh": -0.28, "r²SCAN+rVV10_with_spin": -0.21}, "r²SCAN+rVV10_effective_screening_length_A": -0.012}}, "polarised_upwards": {"outcome": "It stays polar, with 101% of the bulk's polarisation across its middle.", "between_the_outermost_cation_planes_A": 17.44, "barriers_at_the_bottom_and_top_eV": {"HSE06's edges on r²SCAN+rVV10's line-up": {"for_electrons": [2.21, 2.58], "for_holes": [3.47, 3.1]}, "r²SCAN+rVV10": {"for_electrons": [2.12, 2.49], "for_holes": [2.82, 2.45]}, "PBEsol": {"for_electrons": [1.82, 2.09], "for_holes": [2.42, 2.14]}, "LDA": {"for_electrons": [1.94, 2.19], "for_holes": [2.4, 2.14]}, "RPBE": {"for_electrons": [1.85, 2.17], "for_holes": [2.5, 2.18]}, "TASK": {"for_electrons": [2.73, 3.25], "for_holes": [3.29, 2.77]}, "PBEsol_on_a_finer_k-mesh": {"for_electrons": [1.81, 2.1], "for_holes": [2.42, 2.14]}, "r²SCAN+rVV10_with_spin": {"for_electrons": [2.3, 2.51], "for_holes": [2.63, 2.43]}}, "upward_field_in_the_film_MV_per_cm": {"r²SCAN+rVV10": 2.1, "PBEsol": 1.6, "LDA": 1.5, "RPBE": 1.8, "TASK": 3.0}, "r²SCAN+rVV10_in_the_middle": {"upward_polarisation_of_its_structure_at_no_field_uC_per_cm2": 136.2, "upward_displacement_field_uC_per_cm2": 137.0, "strain_across_the_film_percent": 0.1}, "r²SCAN+rVV10_cation_planes_from_the_bottom": {"height_A": [0.0, 2.48, 4.97, 7.46, 9.94, 12.43, 14.91, 17.44], "cations'_offset_above_their_layer's_anions_A": [0.58, 0.59, 0.59, 0.59, 0.59, 0.59, 0.59, 0.63], "that_offset_in_the_bulk_A": [0.59, 0.59, 0.59, 0.59, 0.59, 0.59, 0.59, 0.59], "states_at_the_Fermi_level_per_eV_and_cation": [0.026, 0.0015, 0.00022, 2.3e-05, 2.6e-05, 0.00015, 0.0014, 0.0038], "cations'_mean_Bader_charge_e": [2.39, 2.4, 2.4, 2.4, 2.4, 2.4, 2.4, 1.46]}, "r²SCAN+rVV10_interfaces": {"bottom": {"outermost_cations_to_the_electrode's_first_plane_A": 2.62, "that_plane's_buckling_A": 0.0, "outermost_non-metals'_heights_beyond_those_cations_A": {"N": [0.58]}, "contacts_from_the_film_to_the_electrode": [{"pair": "N–Ti", "per_nm2": 12.0, "shortest_and_mean_A": [2.03, 2.03]}, {"pair": "Al–Ti", "per_nm2": 36.0, "shortest_and_mean_A": [3.17, 3.17]}], "Bader_charge_of_the_electrode's_nearer_half_e_per_nm2": 5.36, "outermost_non-metals'_mean_Bader_charges_e": {"N": -2.27}, "search": "PET-MAD relaxed 192 structures, and DFT tried 3. In J/m² over the chosen one they had 0.00, 0.07, 0.13 in r²SCAN+rVV10, roughly, and 0.00, 0.03, 0.15 on PET-MAD."}, "top": {"outermost_cations_to_the_electrode's_first_plane_A": 2.26, "that_plane's_buckling_A": 0.0, "outermost_non-metals'_heights_beyond_those_cations_A": {"N": [-0.63]}, "contacts_from_the_film_to_the_electrode": [{"pair": "Al–Ti", "per_nm2": 36.0, "shortest_and_mean_A": [2.88, 2.89]}], "the_film_is_reconstructed_here": "Its outermost cations lie up to 1.8 Å from the bulk's sites.", "Bader_charge_of_the_electrode's_nearer_half_e_per_nm2": 4.6, "outermost_non-metals'_mean_Bader_charges_e": {"N": -2.41}, "search": "PET-MAD relaxed 192 structures, and DFT tried 2. In J/m² over the chosen one they had 0.00, 0.14 in r²SCAN+rVV10, roughly, and 0.00, 0.27 on PET-MAD."}}, "r²SCAN+rVV10_structure": {"formula": "Al8N11Ti4", "cell_A": [[3.101, 0.0, 0.0], [-1.55, 2.685, 0.0], [-0.008, 1.798, 29.279]], "atoms_x_y_z_A": "Ti 0.00 1.78 -4.87; N 1.55 2.68 -3.65; Ti 1.55 0.90 -2.62; N 1.55 0.90 -0.58; Al 0.00 0.00 0.00; N 0.00 0.00 1.89; Al 1.55 0.90 2.48; N 1.55 0.90 4.38; Al 0.00 0.00 4.97; N 0.00 0.00 6.86; Al 1.55 0.90 7.46; N 1.55 0.90 9.35; Al 0.00 0.01 9.94; N 0.00 0.01 11.83; Al 1.55 0.90 12.43; N 1.55 0.90 14.32; Al 0.00 0.01 14.91; N 0.00 0.00 16.81; Al 0.00 1.79 17.44; Ti -1.55 2.68 19.71; N 1.55 0.89 20.83; Ti 0.00 1.79 21.99; N 3.10 0.00 23.21"}}, "notes_on_the_results": {"doubts": ["In this stack, spin moves r²SCAN+rVV10's barriers by up to 0.186 eV (3.8% of its gap), and the voltage across the film from 0.371 to 0.208 V (by 44%)."]}, "run_times": ["r²SCAN+rVV10 relaxation of the film's bulk crystal in VASP (4 atoms): 126 s on 32 vCPUs (AMD EPYC).", "r²SCAN+rVV10, PBEsol, LDA, RPBE, TASK band edges of the film's bulk crystal in VASP (4 atoms): 22 s on 32 vCPUs (AMD EPYC).", "HSE06 band edges of the film's bulk crystal in VASP (4 atoms): 49 s on 32 vCPUs (AMD EPYC).", "r²SCAN+rVV10 Berry phases and PBEsol optical permittivity of the film's bulk crystal in VASP (4 atoms): 206 s on 32 vCPUs (Intel Xeon).", "r²SCAN+rVV10 relaxation of an electrode's bulk crystal in VASP (8 atoms): 752 s on 16 vCPUs (AMD EPYC).", "search for an interface's structure with the learned potential PET-MAD, 2 runs (15 atoms): 55 to 58 s each on 32 vCPUs (AMD EPYC, Intel Xeon).", "first relaxation of a capacitor with the learned potential PET-MAD, 5 runs (19 to 23 atoms): 12 to 20 s each on 8 vCPUs (AMD EPYC).", "r²SCAN+rVV10 relaxation of a capacitor in VASP, with steps from PET-MAD, 5 runs (19 to 23 atoms): 182 to 436 s each on 32 vCPUs (AMD EPYC, Intel Xeon).", "r²SCAN+rVV10 single point of a capacitor in VASP, with Bader charges by critic2 (23 atoms): 195 s on 32 vCPUs (AMD EPYC).", "PBEsol, LDA, RPBE single points of a capacitor in VASP (23 atoms): 102 s on 32 vCPUs (Intel Xeon).", "PBEsol single point of a capacitor in VASP (23 atoms): 90 s on 32 vCPUs (AMD EPYC).", "r²SCAN+rVV10 single point of a capacitor with spin in VASP (23 atoms): 281 s on 32 vCPUs (Intel Xeon).", "TASK single point of a capacitor in VASP (23 atoms): 75 s on 32 vCPUs (AMD EPYC).", "r²SCAN+rVV10 band edges and Berry phase of a crystal that repeats the film's middle in VASP (4 atoms): 44 s on 32 vCPUs (AMD EPYC)."]}